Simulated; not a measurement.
{"material": "amorphous SiO₂/largely crystalline HfO₂ with an oxide layer of 75% Zr and 25% Gd", "family": "dipole layers between amorphous silica and largely crystalline hafnia", "design": {"dopant": "Gd", "codopant": "Zr", "share": 75}, "added_cations_1e14_per_cm2": {"Gd": 1.81, "Zr": 5.44}, "method": "Learned potentials made this structure. NEP89 quenched the two films, and PET-MAD relaxed them, and then, with every mass set to 25 u, melted the middle of the stack at 5000 K, held it at 3200 K for 4.5 ps, cooled it to 1400 K in 9 ps and then to 100 K, and relaxed it. r²SCAN in VASP at 420 eV (PAW, Γ point, dipole correction) then relaxed it for up to 12 steps, towards 0.12 eV/Å. Atoms tagged 0 stayed where the potentials put them, and those tagged 2 moved as one body. A threshold shift is the vacuum step of a blank, which is the same stack with a layer of HfO₂, less this stack's. The learned potential is poor for open 4f shells, so it melted Y in place of Gd, and only the DFT relaxation tells the two apart. There Gd is trivalent, with its 4f electrons held in the core, so their levels are left out of the gap. Our DFT code has no PAW file of Eu, Gd or Yb with 4f in the core, so VASP calculated these cells. The undoped ones are our DFT code's.", "check_against_measurements": "This method missed its check: for six elements, differences between mean shifts were 0.32 V off, where 0.25 was allowed and predicting no change gives 0.44. That supports a large change's direction, and not its size. The other quantities are unchecked. Measured with Gd alone, in other stacks: about −0.35 V from a cap of unknown dose, though +0.11 V without the gate's silicon overlayer (Caraveo-Frescas et al., Applied Physics Letters, 2012). No measured shift was compared for Zr.", "limits": "There is no silicon channel, gate metal or fixed charge, and the layer was put at the interface by hand. The potentials have no explicit long-range electrostatics. PET-MAD's energies favour large dipoles more than r²SCAN's do, so it probably exaggerates differences between layers. The slab's free faces can set its gap. The melt's height is fixed by an assumed volume for each oxide, which the added thickness mostly repeats.", "note": "This is one small glass. Its step scatters from glass to glass by 0.6 to 1.2 V, depending on the layer, so only the mean of many is a prediction. A state's shares are of its weight inside VASP's PAW spheres, and another division would give other shares.", "zero_of_the_shifts": "The blank only adds HfO₂ to HfO₂, which should shift nothing, yet its vacuum step lies 0.26 ± 0.05 V from that of the stack with no layer, for an unknown cause. So the zero of these shifts is unsure by about that much, and those from the blank were mostly more negative than the measured ones. This layer's mean shift is negative from the blank and positive from the stack with no layer, so the calculation doesn't show which way it moves a threshold.", "threshold_shift_of_all_cells_V": {"mean": -0.094, "standard_error": 0.072, "cells": 128, "mean_from_the_stack_with_no_layer": 0.171}, "r2SCAN": {"vacuum_step_hafnia_less_silica_eV": -0.881, "slab_gap_eV": 4.249, "highest_filled_state_shares": {"Si": 0.0, "O": 0.94, "Hf": 0.03, "Zr": 0.03, "Gd": 0.01}, "lowest_empty_state_shares": {"Si": 0.0, "O": 0.12, "Hf": 0.57, "Zr": 0.3, "Gd": 0.01}, "threshold_shift_V": -1.141, "largest_force_left_eV_per_angstrom": 0.133, "dopants": {"Gd": {"effective_coordination_number": 4.85, "oxygen_bond_angstrom": 2.238, "share_of_its_oxygens_on_Si": 0.4, "share_of_its_oxygens_on_Hf": 0.4}, "Zr": {"effective_coordination_number": 5.57, "oxygen_bond_angstrom": 2.112, "share_of_its_oxygens_on_Si": 0.21, "share_of_its_oxygens_on_Hf": 0.69}}, "Si_O_Si_bridges": 44, "oxygens_on_one_Si": 8, "O_O_bonds": 0}, "structure_from_the_learned_potentials": {"cell_angstrom": [10.5, 10.5, 29.0], "elements": "Si O O Si O O Si O O O O O O O O O O O Si Si O Si O O O O Si Si O O Si O O Si Si O Si O Si Si O O O O Si Si O O O O O O O Si Si O O O Si Si Si O O Si O O O Si O O O Si O Hf Hf O Hf O O O Hf O O Hf O O O O O O Hf Hf Hf O O O O Hf O Hf Hf O O Hf Hf O O Hf O Hf Hf O Hf O Hf O Hf O O O O O Hf O O Hf O O O Hf O O O O O O O O O O O Hf O Hf O O O O Zr O Zr O Zr Zr Zr O O O O O O O Zr O O Gd Gd", "tags": "11011001011100100110111101100100010001010000011110010010001101101000101011122212211221222112121122221112122112222112111122112212112121122122111211111111111111111111111", "positions_angstrom": [[2.932, 9.307, 11.045], [3.728, 6.621, 9.786], [6.627, 9.704, 5.395], [9.932, 1.322, 10.814], [7.208, 7.818, 13.789], [6.718, 4.893, 7.589], [4.509, 2.993, 8.302], [5.858, 2.955, 9.196], [7.6, 8.615, 7.687], [0.043, 1.066, 12.292], [5.799, 6.752, 11.671], [3.96, 9.758, 9.854], [5.556, 5.339, 5.251], [1.045, 4.351, 5.912], [2.783, 10.482, 12.113], [8.348, 3.036, 8.252], [1.243, 9.675, 5.526], [7.472, 4.505, 10.275], [8.509, 5.762, 10.429], [0.204, 8.68, 6.302], [3.512, 8.022, 11.865], [7.18, 0.133, 11.213], [7.438, 3.83, 19.3], [9.359, 8.826, 9.935], [4.457, 6.346, 7.371], [8.358, 1.089, 10.627], [4.209, 6.67, 11.341], [7.862, 9.688, 6.472], [9.864, 2.401, 6.215], [9.917, 5.28, 9.719], [4.021, 10.445, 8.411], [7.293, 3.114, 5.804], [2.915, 6.08, 5.278], [0.455, 3.961, 9.707], [3.371, 5.82, 8.434], [4.822, 3.277, 6.722], [7.117, 3.914, 8.832], [0.257, 0.494, 9.673], [1.555, 5.878, 6.168], [6.948, 6.52, 12.827], [3.652, 4.265, 8.851], [3.831, 10.454, 5.291], [1.917, 5.953, 7.749], [3.85, 1.557, 8.501], [6.113, 4.17, 6.25], [2.311, 4.44, 12.268], [7.794, 6.905, 9.548], [8.345, 6.15, 12.011], [1.533, 8.832, 10.323], [1.891, 1.73, 6.144], [5.171, 9.845, 7.43], [1.617, 4.459, 10.758], [8.015, 0.734, 6.96], [0.844, 2.901, 6.648], [8.098, 9.251, 13.903], [9.223, 9.119, 5.794], [2.683, 10.059, 7.576], [0.941, 3.118, 8.262], [0.293, 9.39, 9.449], [7.893, 8.493, 9.292], [2.395, 0.167, 6.089], [3.74, 5.274, 12.066], [7.912, 9.92, 12.465], [8.362, 2.306, 6.781], [1.499, 5.094, 13.524], [4.749, 7.971, 5.372], [0.517, 7.113, 5.91], [4.431, 6.442, 5.757], [6.868, 9.454, 10.104], [0.293, 8.938, 7.909], [10.135, 2.88, 10.531], [5.069, 9.499, 5.831], [7.518, 7.054, 19.417], [6.436, 1.983, 19.594], [8.977, 0.154, 18.305], [3.678, 8.991, 21.929], [4.795, 7.243, 22.218], [6.16, 0.24, 23.69], [4.701, 7.043, 15.847], [3.676, 5.497, 21.93], [4.793, 0.242, 22.215], [7.262, 6.738, 16.613], [10.328, 3.672, 20.182], [7.459, 8.986, 23.319], [3.678, 1.994, 21.928], [10.343, 7.288, 20.119], [8.928, 5.489, 21.93], [6.204, 1.986, 21.732], [8.603, 0.236, 23.741], [10.391, 3.775, 16.296], [0.784, 5.472, 19.65], [2.21, 8.99, 23.323], [8.818, 3.596, 17.725], [3.354, 3.744, 23.742], [10.174, 2.041, 18.206], [2.147, 7.007, 19.093], [8.603, 3.734, 23.74], [4.793, 3.745, 22.216], [8.608, 7.238, 23.747], [7.455, 1.985, 23.316], [1.157, 8.911, 19.495], [9.989, 0.281, 16.459], [4.716, 3.69, 16.185], [2.207, 1.992, 23.318], [3.797, 0.151, 18.22], [0.911, 3.742, 23.692], [8.93, 8.986, 21.929], [1.149, 2.031, 19.624], [5.111, 7.25, 20.198], [10.047, 7.238, 22.221], [10.043, 3.737, 22.216], [0.958, 8.981, 21.738], [7.458, 5.487, 23.319], [10.269, 0.109, 19.949], [6.322, 8.89, 19.597], [3.359, 7.244, 23.749], [0.846, 1.809, 16.296], [5.013, 0.172, 19.951], [7.61, 1.691, 17.707], [2.195, 3.847, 19.416], [6.206, 8.984, 21.734], [6.166, 7.238, 23.692], [0.997, 5.417, 15.518], [9.664, 5.388, 18.355], [6.161, 3.741, 23.69], [2.207, 5.493, 23.322], [1.936, 7.437, 15.726], [0.954, 1.986, 21.734], [7.36, 3.912, 16.393], [6.168, 5.548, 19.672], [6.205, 5.488, 21.734], [4.916, 0.291, 16.414], [0.956, 5.486, 21.736], [2.346, 9.19, 17.673], [2.404, 5.219, 16.983], [3.354, 0.244, 23.74], [8.927, 1.985, 21.926], [2.282, 0.242, 19.71], [0.916, 7.237, 23.697], [0.912, 0.242, 23.691], [7.619, 9.109, 17.87], [3.223, 7.239, 17.282], [4.956, 2.077, 18.193], [10.044, 0.236, 22.216], [2.353, 1.858, 17.667], [10.23, 8.792, 17.933], [2.929, 2.907, 12.47], [1.539, 0.073, 15.008], [3.784, 3.826, 18.107], [9.633, 8.916, 14.31], [0.466, 8.962, 15.784], [1.538, 2.636, 14.688], [1.73, 1.208, 13.29], [8.845, 7.185, 17.778], [5.995, 2.019, 16.109], [7.354, 10.085, 15.053], [5.914, 2.264, 14.207], [6.388, 5.34, 13.804], [4.904, 5.557, 18.047], [4.962, 3.781, 20.064], [7.526, 0.25, 19.828], [4.851, 8.769, 18.114], [5.947, 5.375, 15.826], [5.913, 1.05, 11.531], [10.072, 6.764, 16.08], [6.078, 8.791, 16.178], [5.242, 2.843, 12.368]]}, "structure_after_r2SCAN": {"cell_angstrom": [10.5, 10.5, 29.0], "elements": "Si O O Si O O Si O O O O O O O O O O O Si Si O Si O O O O Si Si O O Si O O Si Si O Si O Si Si O O O O Si Si O O O O O O O Si Si O O O Si Si Si O O Si O O O Si O O O Si O Hf Hf O Hf O O O Hf O O Hf O O O O O O Hf Hf Hf O O O O Hf O Hf Hf O O Hf Hf O O Hf O Hf Hf O Hf O Hf O Hf O O O O O Hf O O Hf O O O Hf O O O O O O O O O O O Hf O Hf O O O O Zr O Zr O Zr Zr Zr O O O O O O O Zr O O Gd Gd", "tags": "11011001011100100110111101100100010001010000011110010010001101101000101011122212211221222112121122221112122112222112111122112212112121122122111211111111111111111111111", "positions_angstrom": [[2.945, 9.275, 11.019], [3.618, 6.645, 9.778], [6.627, 9.704, 5.395], [9.868, 1.3, 10.743], [6.872, 7.644, 13.636], [6.718, 4.893, 7.589], [4.509, 2.993, 8.302], [5.854, 2.963, 9.197], [7.6, 8.615, 7.687], [0.005, 1.002, 12.197], [5.722, 6.592, 11.505], [3.959, 9.702, 9.819], [5.556, 5.339, 5.251], [1.045, 4.351, 5.912], [2.842, 10.474, 12.057], [8.348, 3.036, 8.252], [1.243, 9.675, 5.526], [7.479, 4.48, 10.275], [8.517, 5.738, 10.412], [0.204, 8.68, 6.302], [3.51, 8.004, 11.879], [7.083, 0.089, 11.125], [7.032, 3.142, 19.066], [9.341, 8.81, 9.934], [4.457, 6.346, 7.371], [8.299, 1.028, 10.589], [4.117, 6.621, 11.318], [7.862, 9.688, 6.472], [9.864, 2.401, 6.215], [9.914, 5.266, 9.693], [4.021, 10.445, 8.411], [7.293, 3.114, 5.804], [2.915, 6.08, 5.278], [0.41, 3.924, 9.656], [3.371, 5.82, 8.434], [4.822, 3.277, 6.722], [7.117, 3.914, 8.832], [0.205, 0.496, 9.594], [1.555, 5.878, 6.168], [6.82, 6.298, 12.69], [3.652, 4.265, 8.851], [3.831, 10.454, 5.291], [1.917, 5.953, 7.749], [3.85, 1.557, 8.501], [6.113, 4.17, 6.25], [2.234, 4.317, 12.127], [7.813, 6.864, 9.508], [8.305, 6.117, 11.986], [1.512, 8.846, 10.338], [1.891, 1.73, 6.144], [5.171, 9.845, 7.43], [1.642, 4.37, 10.602], [8.015, 0.734, 6.96], [0.844, 2.901, 6.648], [7.808, 9.066, 13.788], [9.223, 9.119, 5.794], [2.683, 10.059, 7.576], [0.941, 3.118, 8.262], [0.274, 9.382, 9.447], [7.884, 8.454, 9.278], [2.395, 0.167, 6.089], [3.589, 5.265, 12.052], [7.723, 9.85, 12.409], [8.362, 2.306, 6.781], [1.205, 4.798, 13.258], [4.749, 7.971, 5.372], [0.517, 7.113, 5.91], [4.431, 6.442, 5.757], [6.815, 9.385, 10.046], [0.293, 8.938, 7.909], [10.06, 2.867, 10.491], [5.069, 9.499, 5.831], [7.078, 6.396, 18.919], [6.047, 1.293, 19.19], [8.584, -0.506, 17.895], [3.245, 8.326, 21.459], [4.362, 6.577, 21.748], [5.728, -0.426, 23.22], [4.276, 6.377, 15.432], [3.244, 4.831, 21.459], [4.36, -0.424, 21.745], [6.83, 6.184, 16.142], [9.876, 3.05, 19.693], [7.026, 8.32, 22.848], [3.245, 1.328, 21.457], [9.949, 6.659, 19.68], [8.496, 4.823, 21.46], [5.772, 1.32, 21.262], [8.17, -0.43, 23.27], [9.891, 3.152, 16.006], [0.414, 4.867, 19.192], [1.777, 8.324, 22.852], [8.475, 2.981, 17.566], [2.921, 3.078, 23.272], [9.817, 1.389, 17.865], [1.75, 6.447, 18.692], [8.17, 3.069, 23.269], [4.36, 3.079, 21.745], [8.175, 6.572, 23.276], [7.022, 1.32, 22.846], [0.739, 8.277, 19.077], [9.681, -0.262, 16.125], [4.303, 3.026, 15.819], [1.775, 1.326, 22.848], [3.4, -0.468, 17.786], [0.479, 3.077, 23.221], [8.497, 8.32, 21.459], [0.8, 1.413, 19.224], [4.7, 6.583, 19.739], [9.614, 6.572, 21.751], [9.61, 3.072, 21.746], [0.526, 8.315, 21.268], [7.025, 4.821, 22.848], [9.838, -0.58, 19.533], [5.917, 8.202, 19.142], [2.926, 6.579, 23.278], [0.436, 1.336, 16.006], [4.594, -0.49, 19.512], [7.272, 1.073, 17.364], [1.781, 3.219, 19.042], [5.773, 8.318, 21.264], [5.733, 6.572, 23.222], [0.617, 4.734, 15.203], [9.257, 4.809, 17.99], [5.729, 3.075, 23.22], [1.774, 4.827, 22.851], [1.523, 6.826, 15.381], [0.522, 1.32, 21.264], [6.942, 3.393, 16.309], [5.779, 4.889, 19.226], [5.773, 4.822, 21.263], [4.46, -0.296, 15.951], [0.523, 4.82, 21.266], [1.938, 8.617, 17.188], [1.965, 4.63, 16.72], [2.921, -0.422, 23.27], [8.494, 1.319, 21.456], [1.871, -0.405, 19.271], [0.483, 6.571, 23.227], [0.479, -0.424, 23.221], [7.228, 8.479, 17.432], [2.841, 6.612, 16.875], [4.612, 1.399, 17.774], [9.611, -0.429, 21.746], [1.984, 1.282, 17.323], [9.859, 8.174, 17.476], [2.906, 2.829, 12.372], [1.251, -0.192, 14.706], [3.404, 3.168, 17.704], [9.288, 8.538, 14.143], [0.274, 8.52, 15.478], [1.334, 2.495, 14.63], [1.695, 1.134, 13.181], [8.456, 6.561, 17.25], [5.737, 1.334, 15.769], [6.983, 9.874, 14.924], [5.869, 2.077, 13.982], [6.269, 4.982, 13.478], [4.542, 4.915, 17.602], [4.515, 3.138, 19.605], [7.111, -0.439, 19.404], [4.434, 8.142, 17.663], [5.575, 4.706, 15.499], [5.814, 1.014, 11.336], [9.658, 6.04, 15.675], [5.652, 8.198, 15.719], [5.251, 2.866, 12.184]]}, "run_times": ["melt and quench of 2 cells with the learned potential PET-MAD, 64 runs (167 atoms): 2,199 to 8,080 s each on 4 vCPUs (AMD EPYC, Intel Xeon).", "r²SCAN relaxation in VASP, 128 runs (167 atoms): 835 to 5,429 s each on 16 vCPUs (AMD EPYC, Intel Xeon).", "HSE06 single point in VASP, 4 runs (167 atoms): 1,705 to 3,071 s each on 16 vCPUs (AMD EPYC, Intel Xeon)."]}